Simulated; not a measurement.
{"formula": "SrNi2In5", "space_group": "Immm", "property": "relaxed structure and formation energy", "method": {"name": "r²SCAN", "program": "dft", "known_error": "On alloys and other crystals with few anions or none in our tests, it missed measured formation enthalpies by 0.05 eV per atom and volumes by 1.5% on average. Its competing phases and elements may have used any of our builds. Put on one zero, their energies agreed within 0.13 meV per atom in nine of ten, but about one magnetic run in fifty ended in another state."}, "notes": ["A learned potential took the relaxation's first steps, and DFT finished it. No distortion of lower symmetry was looked for, except any that an order of spins or orbitals brings, so the crystal may be unstable against one.", "The hull is built from a list of measured and predicted phases of these elements, in the same method. Most of those were relaxed by a learned potential and then loosely by DFT, which in a few left the potential's cell as it was.", "In our tests the cohesive energies of 22 transition metals missed by 0.4 eV per atom on average, and a compound carries its elements' errors in proportion.", "The states at the Fermi level are averaged over about 0.1 eV.", "A label such as In1 counts that element's sites, in the structure's order.", "The formation energy is relative to fcc Sr (ferromagnetic in r²SCAN, unlike the real metal; the moments lower that metal by about 8 meV per Sr atom), ferromagnetic fcc Ni and tetragonal In.", "Our list of phases has no other structure of this formula, so none was compared."], "values": {"formation_energy_eV_per_atom": -0.334, "energy_above_hull_meV_per_atom": 39, "cohesive_energy_eV_per_atom": 3.22, "band_gap_eV": 0.0, "states_at_fermi_level_per_eV_per_atom": 0.29, "unenhanced_sommerfeld_coefficient_mJ_per_K2_per_mol_of_atoms": 0.69, "density_g_per_cm3": 7.32, "volume_Å3_per_atom": 22.09, "magnetic_order": "none", "dimensions_of_bonding": 3, "is_polar": false, "nearest_neighbours_Å": {"Ni–In": 2.49, "Sr–In": 3.58}, "neighbours": {"Sr": "14 In (8 at 3.58, 2 at 3.80 and 4 at 3.96 Å), 4 Ni at 3.60 Å and 2 Sr at 4.34 Å", "Ni": "7 In (1 at 2.49, 2 at 2.58 and 4 at 2.76 Å) and 2 Sr at 3.60 Å", "In1": "2 Ni at 2.49 Å (180° apart), 8 In at 3.14 Å and 2 Sr at 3.80 Å", "In2": "3 Ni (1 at 2.58 and 2 at 2.76 Å), 6 In at 3.01 to 3.39 Å and 3 Sr (2 at 3.58 and 1 at 3.96 Å)"}, "lowest_mixture_of_other_formulas": [{"formula": "Ni2In3", "space_group": "P-3m1", "share_of_atoms": 0.625, "formation_energy_eV_per_atom": -0.223, "structure_is_from": "the Materials Project"}, {"formula": "SrIn2", "space_group": "P6_3/mmc", "share_of_atoms": 0.375, "formation_energy_eV_per_atom": -0.621, "structure_is_from": "the Materials Project"}], "energy_above_that_mixture_meV_per_atom": 39}, "structure": {"cell": {"a": 4.336, "b": 7.605, "c": 10.721}, "sites": [["Sr", "2a", 0, 0, 0], ["Ni", "4j", 0.5, 0, 0.2677], ["In", "2d", 0.5, 0, 0.5], ["In", "8l", 0, 0.1981, 0.3419]], "relaxed_in": "r²SCAN", "before_relaxation": {"source": "a calculated one from the Alexandria database", "space_group": "Immm", "cell": {"a": 4.378, "b": 7.707, "c": 10.825}, "sites": [["Sr", "2a", 0, 0, 0], ["Ni", "4j", 0.5, 0, 0.2668], ["In", "2d", 0.5, 0, 0.5], ["In", "8l", 0, 0.1988, 0.343]]}}, "notes_on_the_results": {"notes": ["The relaxed crystal is itself among the listed phases, one from Alexandria.", "No lower state came from starting with parallel spins."]}, "run_times": {"relaxation_and_ground_state": ["The learned potential PET-OMat, first guess at the structure, which DFT may not use (8 atoms): 10 s on 4 vCPUs (AMD EPYC).", "r²SCAN single point, 5 runs (8 atoms): from 9 s (192 k-points, light settings) to 19 s (540 k-points) on 4 vCPUs, summing to 73 s.", "r²SCAN relaxation (8 atoms, 288 k-points, 5 steps): 13 s on 16 vCPUs (AMD EPYC).", "r²SCAN single point with band energies (8 atoms, 288 k-points, bands at 228 k-points): 14 s on 16 vCPUs (AMD EPYC).", "Together these used 13 vCPU-minutes."]}}